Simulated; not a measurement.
{"formula": "Ca2AgZn2P3", "space_group": "P6_3/mmc", "property": "optical response and colour of a metal", "method": {"name": "r²SCAN", "program": "dft", "known_error": "In our tests on 21 metals, its reflectance near 633 nm missed the measured one by 4 percentage points in the median, but by 19 to 28 in copper, TiN and AuAl₂, and in an earlier test by 38 in VN."}, "notes": ["The spectrum is that of independent particles, without local fields or spin–orbit coupling. The free electrons' damping isn't calculated, but taken as 0.1 eV. The transitions between bands are smeared by 0.1 eV, and their lifetimes, which would smooth peaks and dips, are left out.", "A reflectance is a flat surface's at normal incidence, and the colour is that of its mirror reflection in daylight. They and ε are means over polarisations. The film is free-standing and has that mean ε, and the sunlight is AM1.5G. The sphere is far smaller than the wavelength, and a value for a range is a mean over photon energy."], "caution": "Some of these results are doubtful; see the notes after them.", "structure": {"cell": {"a": 4.161, "c": 21.27}, "sites": [["Ca", "4e", 0, 0, 0.1566], ["Ag", "2c", "1/3", "2/3", 0.25], ["Zn", "4f", "1/3", "2/3", 0.5426], ["P", "2d", "1/3", "2/3", 0.75], ["P", "4f", "1/3", "2/3", 0.0742]], "relaxed_in": "r²SCAN", "starting_structure": "a calculated one, made by putting other elements into a structure from the Materials Project or the Crystallography Open Database and relaxing it with the learned potential PET-OMat"}, "values": {"unscreened_plasma_energy_of_free_electrons_eV": null, "polarisation_of_plasmon_and_onset": "none, as they are those of the mean ε", "lowest_plasmon_eV": null, "interband_onset_eV": 1.44, "reflectance_percent": {"450 nm": 45, "550 nm": 37, "633 nm": 35, "650 nm": 34}, "permittivity_at_633_nm": {"ε1": 15, "ε2": 2.0}, "interband_ε2": {"0.5 eV": 0.09, "0.75 eV": 0.07, "1 eV": 0.11, "1.25 eV": 0.27, "1.5 eV": 1.3, "2 eV": 2.2, "3 eV": 18, "5 eV": 9.0}, "colour_CIELAB": {"L*": 68, "a*": 0, "b*": -8, "C*": 8}, "sunlight_absorbed_by_an_opaque_piece_percent": 66, "daylight_through_a_10_nm_film_percent": 46, "width_of_hyperbolic_range_eV": 0.0, "absorption_of_a_small_sphere_in_water_um2_per_um3": {"400 to 700 nm": 4.1, "700 to 1350 nm": 0.43}, "mean_interband_ε2_from_800_to_2500_nm": 0.31}, "ground_state": {"method": "r²SCAN", "program": "dft", "energy_above_hull_meV_per_atom": 39, "magnetic_order": "none"}, "notes_on_the_results": {"notes": ["In this method it is a semimetal, whose few free carriers depend on how the Fermi level is smeared. Their plasma energy comes out about 0.7 eV (0.8 across c and 0.1 along c), which is too rough to count as a value, and the plasmon gets none either.", "Up to 8 eV, the mean ε₂ of the transitions between bands has local peaks of 18 at 3.1 eV, 19 at 3.9 eV and 11 at 6.0 eV. It first reaches 1 at 1.44 eV.", "At 633 nm, depending on the polarisation, it reflects 36% across c and 32% along c, a contrast of 4 points.", "The absorption of a small sphere of it in water has no strong, clear peak between 0.5 and 5 eV, but rises to 53 μm² per μm³ by 5 eV. The sphere's plasmon needs ε₁ near −3.5 and a small ε₂.", "From 4.87 eV to 6.00 eV, ε₁ is negative for one polarisation and positive for another, and that is the widest of several such stretches. But to count as hyperbolic it has to be larger in size than ε₂ in both, and no such range is 0.05 eV wide. Within that stretch it comes nearest at 5.93 eV, where ε is −2.2 + 8.3i across c and 3.5 + 13i along c.", "The remaining notes are on the crystal's structure and ground state.", "The ground state's bands, in r²SCAN, touch or overlap only slightly, and that functional can close a real gap."]}, "run_times": {"this_property": ["r²SCAN single point with independent-particle optics (16 atoms, 242 k-points, 192 bands, k·p interpolation between the k-points): 2.1 min on 4 vCPUs (AMD EPYC)."]}}